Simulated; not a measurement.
{"formula": "Cu2MnO5", "space_group": "C2/m", "property": "magnetic ordering temperature, exchange couplings and magnons", "method": {"name": "r²SCAN linear response, with a classical Monte Carlo", "program": "The DFT code and UppASD 6.0.2"}, "notes": ["The spins are turned slightly, with all the electrons free to relax, and the energy is mapped on E = −Σ J e·e over pairs of unit vectors, so a positive J favours parallel spins.", "The response leaves out the U with which the crystal was relaxed.", "The Curie–Weiss temperature is much rougher than an ordering temperature, and can have the wrong sign where couplings compete.", "A coupling's neighbours are the number of such pairs that an atom of its first site has, on average.", "An element's sites are numbered as they come in the structure.", "The remaining notes are on the crystal's structure and ground state.", "In our tests on ten oxides and oxychlorides of divalent Cu, the gap in r²SCAN with a U missed measured ones by 0.4 eV on average, and was from 1.0 too narrow to 0.4 too wide.", "r²SCAN+U can choose the wrong magnetic order, or give one to a crystal that really has none.", "Where Cu is beyond divalent, the gap and the moments can be false: r²SCAN with a U gave both to LaCuO₃, whose films are paramagnetic metals (Wang et al., arXiv:2504.07369, 2025)."], "caution": "Some of these results are doubtful; see the notes after them.", "values": {"neel_temperature_K": 150, "mean_field_temperature_K": 269, "curie_weiss_temperature_K": -185, "model_keeps_the_order": true, "magnon_bandwidth_meV": 231, "fastest_magnon_speed_km_per_s": 35, "slowest_magnon_speed_km_per_s": 13, "mean_spins_with_what_they_induce_μB": {"Cu1": 0.79, "Cu2": 0.92, "Mn": 0.8}, "chief_couplings": [{"pair": "Cu2–Cu2", "distance_Å": 2.89, "neighbours": 1, "spins": "parallel", "J_meV": 5.6}, {"pair": "Cu1–Cu2", "distance_Å": 2.92, "neighbours": 2, "spins": "parallel", "J_meV": 0.9}, {"pair": "Cu1–Cu1", "distance_Å": 3.2, "neighbours": 2, "spins": "parallel", "J_meV": -2.8}, {"pair": "Cu1–Cu1", "distance_Å": 5.7, "neighbours": 2, "spins": "parallel", "J_meV": -1.9}, {"pair": "Cu1–Cu1", "distance_Å": 5.7, "neighbours": 2, "spins": "parallel", "J_meV": -0.4}, {"pair": "Cu2–Mn", "distance_Å": 3.28, "neighbours": 2, "spins": "opposed", "J_meV": -16.3}, {"pair": "Cu2–Mn", "distance_Å": 3.37, "neighbours": 1, "spins": "parallel", "J_meV": 6.2}, {"pair": "Cu2–Mn", "distance_Å": 5.39, "neighbours": 1, "spins": "opposed", "J_meV": 5.3}, {"pair": "Cu1–Mn", "distance_Å": 3.37, "neighbours": 2, "spins": "opposed", "J_meV": -25.4}, {"pair": "Cu1–Mn", "distance_Å": 3.76, "neighbours": 2, "spins": "opposed", "J_meV": -4.0}]}, "structure": {"cell": {"a": 9.431, "b": 6.394, "c": 8.128, "beta": 123.41}, "sites": [["Cu", "4e", 0.25, 0.25, 0], ["Cu", "4i", 0.0609, 0, 0.2064], ["Mn", "4i", 0.3821, 0, 0.6854], ["O", "4i", 0.1593, 0, 0.0338], ["O", "4i", 0.2804, 0, 0.446], ["O", "4i", 0.2692, 0, 0.7766], ["O", "8j", 0.0115, 0.2913, 0.7753]], "relaxed_in": "r²SCAN+U (U = 3 eV on Cu and 1.7 eV on Mn)", "starting_structure": "a calculated one from the Open Quantum Materials Database"}, "ground_state": {"method": "r²SCAN+U", "program": "dft", "energy_above_hull_meV_per_atom": 192, "magnetic_order": "antiferromagnetic"}, "notes_on_the_results": {"notes": ["In this calculation it is an insulator, with a gap of 0.15 eV. That is judged on a k-mesh, between whose points so narrow a gap may close. The moment on O1 (0.33 μB) counts as induced, and not as a spin. Induced moments are by Hirshfeld's partitioning.", "All of one atom's couplings add up to: Cu1 +55.6, Cu2 +44.1, Mn +95.7 meV. In such a sum each counts as positive where it favours this order. The model fades them out between 7 and 14 Å, and each sum is of the faded ones, though the chief couplings are given whole. In the model, parallel spins lie 58 meV per spin above this order, with the structure held.", "In the model this order is stable against every small turn, so no spiral, canting or other order lies lower.", "The magnons are from linear spin-wave theory without anisotropy. The highest magnons lie above this calculation's gap of about 0.15 eV, though the theory assumes that they lie far below the electrons' own excitations. So their bandwidth may be far too high.", "The response is on a k-mesh of 72 points, with a smearing of 0.05 eV. The DFT code warned that this smearing is too wide for a gap on that mesh, so the couplings may be far from those at 0 K.", "With the same couplings, quantum spins that all had one S would have mean-field and Curie–Weiss temperatures (S + 1)/S times as large as these classical ones. But the model's moments differ in size, and if the real spins do too, no such factor holds.", "For Cr, Mn, Fe and Ni, r²SCAN's couplings are usually too strong (judging by Alaei et al., arXiv:2504.15764). Classical spins order too low, which partly hides that in the temperature.", "On Cu, r²SCAN's magnons are probably too high, as Sr₂CuO₂Cl₂'s are by nearly half."]}, "run_times": {"this_property": ["r²SCAN single point (32 atoms, 42 k-points, spin-polarised, light settings): 30 s on 16 vCPUs (AMD EPYC).", "r²SCAN single point with exchange couplings (32 atoms, 72 k-points, spin-polarised): 4.2 min on 16 vCPUs (Intel Xeon).", "UppASD, classical Heisenberg Monte Carlo temperature scan with the model's ground state and spin waves (12 spins and 1,996 couplings per cell, supercells of some thousands of spins): 4.9 min on 2 vCPUs (AMD EPYC).", "Together these used 86 vCPU-minutes."]}}